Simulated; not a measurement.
{"formula": "LiCl", "space_group": "Fm-3m", "property": "the thermal expansion, the Grüneisen parameter, and the volume and bulk modulus when warm", "method": {"name": "quasi-harmonic phonons, starting from the crystal as relaxed in r²SCAN", "program": "The DFT code; the learned potential PET-OMAD; the learned potential PET-MAD; the learned potential PET-OMat", "settings": {"functional": "r2SCAN", "axes": false}, "run_in": "r²SCAN", "by_quantity": ["bulk modulus: r²SCAN, Reuss's bound at 300 K", "Grüneisen parameter, linear thermal expansion: r²SCAN, quasi-harmonic to first order, at 300 K", "heat capacity: r²SCAN, quasi-harmonic to first order, at constant pressure, with the electrons' part, if any, at 300 K"], "in_general": "Phonons at a few wavevectors are calculated with the crystal pulled and pushed, after relaxing it in the chosen functional. Grüneisen's relation gives the expansion, at the volume of 0 K. Further anharmonicity and magnetic disorder are left out. For 50 simple crystals at 300 K, PBEsol and r²SCAN were typically 5–10% off measurement, and one time in ten a quarter off (Adachi, 2009; Corruccini and Gniewek, 1961; others). The DFT code gives the forces and stresses. Our own scripts take the compliance and the phonons by finite differences, and sum over the modes. Learned potentials, on structures that they relaxed, usually guide the choice of wavevectors and swelling.", "caveats": ["Learned potentials only chose its wavevectors and screened its stability.", "Here the full approximation takes each frequency as a straight line in the strain. In our test on seven cubic crystals, a fifth to a third of its rise over the first-order value came from that simplification.", "This first-order formula was chosen here over the full quasi-harmonic one because it matched measured expansions better, and this crystal may have been among those compared."]}, "caution": "Some of these results are doubtful; see the notes after them.", "values": {"mean_linear_thermal_expansion_at_300_K_by_r²SCAN_in_10⁻⁶/K": 47.7, "mean_linear_thermal_expansion_from_300_to_1000_K_by_r²SCAN_in_10⁻⁶/K": null, "mean_Grüneisen_parameter_at_300_K_by_r²SCAN": 2.06, "thermal_pressure_coefficient_at_300_K_by_r²SCAN_in_MPa/K": 4.64, "Reuss_bulk_modulus_at_300_K_by_r²SCAN_in_GPa": "28.9 (and 34.8 at 0 K without vibrations)", "heat_capacity_at_constant_pressure_at_300_K_by_r²SCAN_in_J/(K·mol_of_atoms)": 25.2, "volume_at_300_K_with_vibrations_by_r²SCAN_in_Å³_per_atom": "17.54 (and 16.70 without them)", "mean_linear_thermal_expansion_at_300_K_in_the_full_quasi-harmonic_approximation_by_r²SCAN_in_10⁻⁶/K": null, "share_of_the_positive_part_of_the_expansion_at_300_K_that_modes_with_a_negative_Grüneisen_parameter_cancel_by_r²SCAN_in_%": 0}, "structure": {"cell": {"a": 5.113}, "sites": [["Li", "4a", 0, 0, 0], ["Cl", "4b", 0.5, 0.5, 0.5]], "relaxed_in": "r²SCAN", "starting_structure": "a measured one from the Crystallography Open Database"}, "notes_on_the_results": {"notes": ["Thermal expansion, quasi-harmonic to first order, in the DFT code with r²SCAN. The phonons are frozen waves at 2 special wavevectors, in supercells of up to 8 atoms, with the crystal pulled and pushed by up to 0.8%. The wavevectors were chosen by the learned potentials PET-OMAD and PET-MAD, which give 44.4 and 43.9 × 10⁻⁶/K for the mean coefficient, on structures that the potentials relaxed and DFT didn't. In our tests such a set typically missed a denser one's mean coefficient by 1%, and one time in ten by 4%.", "At 300 K the mean linear coefficient is 47.7 × 10⁻⁶/K. The mean coefficient is 30.0 at 100 K, 44.0 at 200 K and 49.2 at 400 K. By 500 K its mean length has changed by over 1.7%, beyond which this first-order theory isn't trusted. At face value, and if the crystal stays solid, it gives 49.9 at 500 K, 50.5 at 700 K, 50.8 at 1000 K, 50.9 at 1300 K and an average of 50.1 from 300 to 1000 K, which isn't counted as a result. The modes and the stiffness are kept as at 0 K, so a real crystal's coefficient usually rises further when hot.", "At 300 K the coefficient is the mean Grüneisen parameter, 2.06, times the heat capacity, 2.25 J/(K cm³), over three times the bulk modulus, 32.4 GPa by Reuss's bound, all at the volume that zero-point motion gives at 0 K. The first two multiply to the thermal pressure coefficient, by which the pressure rises at fixed volume: 4.64 MPa/K. The full quasi-harmonic approximation, which lets the crystal soften as it swells, gives 69.6 × 10⁻⁶/K, which differs by over 15%, and so isn't counted as a result. In our test on alkali halides it was, in PBEsol, 30 to 60% above measurement, and in r²SCAN 10 to 25%, while the first-order value was within 10% in both. Here the full approximation takes each frequency as a straight line in the strain. In our test on seven cubic crystals, a fifth to a third of its rise over the first-order value came from that simplification.", "The lower half of the modes, at 140 cm⁻¹ on average and with 93% of their kinetic energy on Cl, have a Grüneisen parameter of 1.59, and add 19.1 × 10⁻⁶/K to the mean coefficient. For the upper half (238 cm⁻¹, 93% on Li) those are 2.56 and 28.6. In our test, a finer set of wavevectors typically moved such a parameter by under 0.1, but by up to 0.4, and a frequency by up to 6%. No mode at these wavevectors has a negative Grüneisen parameter.", "Zero-point motion changes the static crystal's volume by +1.98%, and warming to 300 K by a further +2.95%, which makes 17.54 Å³ per atom. That takes the bulk modulus from the static crystal's 34.8 GPa to 28.9. The heat capacity at 300 K is 23.1 J/(K·mol of atoms) at constant volume, and 25.2 at constant pressure.", "The calculated modes' frequencies follow, in cm⁻¹ at the volume of 0 K, with each one's Grüneisen parameter under an even pressure in brackets. At q = (1/4, 1/4, 1/4), which stands for 25.0% of the zone: 2 × 78 (2.26), 145 (1.33), 2 × 187 (3.31), 395 (0.91). At q = (3/4, 1/4, 1/4), which stands for 75.0% of the zone: 124 (1.41), 148 (1.95), 186 (1.01), 192 (3.20), 206 (3.02), 300 (1.28). Here q is in the reciprocal axes of the conventional cell.", "In DFT the crystal is stable at the wavevectors that were calculated, near the volume that zero-point motion gives it, and hasn't been tested elsewhere. It is stable throughout the zone in the learned potentials PET-OMAD, PET-MAD and PET-OMat, on structures that the potentials relaxed and DFT didn't. Left out are defects, melting and other changes of phase, and any anharmonicity beyond the modes' shift with strain."], "on_the_method": {"caveats": ["The wavevectors were chosen by the learned potentials PET-OMAD and PET-MAD, which give 44.4 and 43.9 × 10⁻⁶/K for the mean coefficient, on structures that the potentials relaxed and DFT didn't. In our tests such a set typically missed a denser one's mean coefficient by 1%, and one time in ten by 4%.", "The full quasi-harmonic approximation, which lets the crystal soften as it swells and here, as a simplification, takes each frequency as a straight line in the strain, gives 69.6 × 10⁻⁶/K, which differs by over 15%, and so isn't counted as a result. In our test on alkali halides it was, in PBEsol, 30 to 60% above measurement, and in r²SCAN 10 to 25%, while the first-order value was within 10% in both.", "For the upper half (238 cm⁻¹, 93% on Li) those are 2.56 and 28.6. In our test, a finer set of wavevectors typically moved such a parameter by under 0.1, but by up to 0.4, and a frequency by up to 6%."]}}, "run_times": {"this_calculation": ["The learned potential PET-OMAD, relaxation, and quasi-harmonic phonons in supercells (2-atom unit cell): 29 s on 4 vCPUs (AMD EPYC).", "The learned potential PET-MAD, relaxation, and quasi-harmonic phonons in supercells (2-atom unit cell): 28 s on 4 vCPUs (AMD EPYC).", "The learned potential PET-OMat, relaxation, and quasi-harmonic phonons in supercells (2-atom unit cell): 21 s on 4 vCPUs (AMD EPYC).", "r²SCAN single point, 12 runs: from 1 s (2 atoms, 9×9×9 k-mesh) to 32 s (8 atoms, 84 k-points) on 4 vCPUs (Intel Xeon), summing to 1.7 min.", "Together these used 12 vCPU-minutes."]}}